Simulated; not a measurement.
{"material": "amorphous SiO₂/largely crystalline HfO₂ with an oxide layer of Ho", "family": "dipole layers between amorphous silica and largely crystalline hafnia", "design": {"dopant": "Ho", "codopant": null, "share": 50}, "added_cations_1e14_per_cm2": {"Ho": 7.26}, "method": "Learned potentials made this structure. NEP89 quenched the two films, and PET-MAD relaxed them, and then, with every mass set to 25 u, melted the middle of the stack at 5000 K, held it at 3200 K for 4.5 ps, cooled it to 1400 K in 9 ps and then to 100 K, and relaxed it. r²SCAN in our DFT code at 500 eV (PAW, Γ point, dipole correction) then relaxed it for up to 12 steps, towards 0.12 eV/Å. Atoms tagged 0 stayed where the potentials put them, and those tagged 2 moved as one body. The undoped stacks' and crystalline oxides' values were calculated beforehand in our DFT code, with the same PAW files. A threshold shift is the vacuum step of a blank, which is the same stack with a layer of HfO₂, less this stack's. The learned potential is poor for open 4f shells, so it melted Y in place of Ho, and only the DFT relaxation tells the two apart. There Ho is trivalent, with its 4f electrons held in the core, so their levels are left out of the gap.", "check_against_measurements": "This method missed its check: for six elements, differences between mean shifts were 0.32 V off, where 0.25 was allowed and predicting no change gives 0.44. That supports a large change's direction, and not its size. The other quantities are unchecked. No measured shift was compared for Ho.", "limits": "There is no silicon channel, gate metal or fixed charge, and the layer was put at the interface by hand. The potentials have no explicit long-range electrostatics. PET-MAD's energies favour large dipoles more than r²SCAN's do, so it probably exaggerates differences between layers. The slab's free faces can set its gap. The melt's height is fixed by an assumed volume for each oxide, which the added thickness mostly repeats.", "note": "This is one small glass. Its step scatters from glass to glass by 0.6 to 1.2 V, depending on the layer, so only the mean of many is a prediction. A state's shares are as our DFT code divides it among the atoms, and another division would give other shares.", "caution": "Some of these results are doubtful; see the notes after them.", "zero_of_the_shifts": "The blank only adds HfO₂ to HfO₂, which should shift nothing, yet its vacuum step lies 0.26 ± 0.05 V from that of the stack with no layer, for an unknown cause. So the zero of these shifts is unsure by about that much, and those from the blank were mostly more negative than the measured ones.", "threshold_shift_of_all_cells_V": {"mean": -0.288, "standard_error": 0.065, "cells": 128, "mean_from_the_stack_with_no_layer": -0.023}, "r2SCAN": {"vacuum_step_hafnia_less_silica_eV": -2.219, "slab_gap_eV": 3.475, "highest_filled_state_shares": {"Si": 0.03, "O": 0.95, "Hf": 0.0, "Ho": 0.02}, "lowest_empty_state_shares": {"Si": 0.0, "O": 0.39, "Hf": 0.61, "Ho": 0.0}, "threshold_shift_V": 0.077, "largest_force_left_eV_per_angstrom": 0.076, "dopants": {"Ho": {"effective_coordination_number": 5.6, "oxygen_bond_angstrom": 2.271, "share_of_its_oxygens_on_Si": 0.77, "share_of_its_oxygens_on_Hf": 0.3}}, "Si_O_Si_bridges": 37, "oxygens_on_one_Si": 22, "O_O_bonds": 0}, "structure_from_the_learned_potentials": {"cell_angstrom": [10.5, 10.5, 29.0], "elements": "Si Si O O O Si O Si Si O O Si O O Si O O O O O O Si O O Si Si Si Si O O O Si O O O O Si O Si O O O O O Si O O O Si O O Si O Si O O Si O O O Si O Si O O O O O Si O Si O Hf O Hf O O O O O O O O O Hf Hf Hf Hf O O O O O O O Hf Hf Hf O O O O O Hf Hf O O O O Hf O Hf O O O Hf O Hf Hf O Hf O O Hf O O O O Hf Hf Hf O Hf O O O O O Hf O Hf O O O O Ho Ho Ho Ho O O Ho O Ho O O O O O Ho Ho O O O", "tags": "11010011101110000100101101000010011000100000001101111100010111110011101111111111112121212122211211222122222122221212212212121221212111212111122211111111111111111111", "positions_angstrom": [[7.883, 6.022, 11.578], [5.722, 7.548, 9.487], [6.332, 1.3, 5.172], [3.589, 5.178, 12.108], [5.314, 8.679, 8.379], [4.929, 1.329, 6.026], [3.844, 1.714, 12.11], [8.22, 3.354, 10.487], [9.124, 1.706, 14.077], [9.841, 3.925, 6.899], [6.882, 2.668, 10.983], [10.073, 8.282, 15.284], [8.856, 9.321, 11.589], [1.359, 10.039, 5.419], [8.41, 9.022, 7.366], [3.289, 8.158, 5.599], [5.456, 6.79, 6.395], [8.177, 6.644, 13.029], [3.045, 9.826, 7.612], [9.927, 9.384, 6.937], [4.434, 6.699, 9.961], [8.284, 3.799, 7.361], [0.054, 1.35, 13.383], [9.48, 2.39, 10.798], [10.483, 0.13, 6.064], [2.072, 9.751, 15.555], [7.74, 1.018, 5.946], [6.879, 6.454, 7.09], [4.402, 2.863, 6.106], [0.426, 1.409, 6.934], [1.081, 0.932, 10.717], [3.821, 6.833, 6.378], [3.861, 0.31, 5.335], [5.605, 4.334, 13.434], [3.977, 5.41, 15.185], [8.003, 7.577, 6.761], [0.567, 2.962, 7.325], [3.082, 6.84, 7.856], [0.574, 2.406, 10.46], [7.867, 2.301, 6.933], [8.279, 9.181, 8.958], [9.19, 0.723, 5.193], [6.716, 6.516, 8.709], [3.444, 5.372, 5.752], [4.472, 10.071, 8.385], [1.948, 3.514, 6.751], [0.902, 9.021, 14.639], [4.21, 10.445, 9.963], [2.856, 9.693, 5.981], [7.85, 0.792, 13.586], [8.671, 4.608, 11.488], [3.416, 5.813, 9.039], [6.548, 8.326, 10.689], [4.936, 4.166, 14.982], [8.104, 3.951, 8.953], [0.556, 2.949, 8.943], [3.469, 4.04, 6.701], [2.669, 9.839, 12.175], [7.447, 10.14, 6.728], [5.296, 7.078, 13.35], [5.118, 5.669, 12.556], [8.874, 8.962, 14.48], [2.033, 5.055, 11.534], [0.962, 5.818, 12.417], [3.98, 4.497, 8.206], [5.157, 0.792, 7.559], [2.152, 5.464, 9.96], [9.81, 8.586, 16.9], [3.96, 0.132, 11.615], [7.414, 4.981, 6.665], [8.204, 8.496, 10.4], [8.646, 6.937, 10.448], [7.322, 4.317, 19.682], [9.081, 5.317, 19.371], [7.569, 1.17, 19.639], [3.492, 9.056, 15.382], [4.607, 7.352, 17.855], [8.551, 3.264, 14.1], [7.393, 7.363, 17.708], [10.05, 7.673, 19.445], [7.621, 2.902, 18.297], [9.243, 2.52, 20.253], [2.368, 9.415, 23.819], [5.679, 7.796, 20.215], [2.366, 2.731, 22.294], [0.936, 4.194, 16.74], [5.866, 7.98, 22.299], [9.178, 6.568, 17.515], [4.116, 6.576, 21.813], [6.148, 2.672, 20.246], [9.368, 9.411, 23.824], [7.616, 9.098, 22.007], [2.366, 1.355, 23.766], [9.192, 4.663, 16.639], [4.309, 1.918, 18.177], [4.118, 0.066, 23.391], [0.767, 9.19, 18.777], [7.829, 3.117, 16.243], [2.367, 6.605, 23.769], [0.617, 9.098, 22.004], [0.619, 6.578, 21.812], [0.988, 3.866, 14.788], [0.616, 3.848, 22.001], [5.866, 2.732, 22.294], [7.618, 0.064, 23.392], [2.364, 4.163, 23.82], [7.615, 6.578, 21.813], [2.593, 5.215, 19.804], [4.115, 1.327, 21.81], [7.617, 5.315, 23.393], [0.619, 1.326, 21.808], [9.367, 2.731, 22.293], [7.522, 10.249, 18.2], [5.868, 4.16, 23.823], [6.179, 9.2, 15.384], [4.116, 5.315, 23.395], [7.618, 1.327, 21.809], [6.116, 8.79, 18.55], [0.617, 5.314, 23.392], [9.367, 6.602, 23.767], [0.592, 1.698, 19.63], [4.117, 3.849, 22.006], [2.186, 7.751, 19.965], [9.367, 7.981, 22.298], [2.034, 0.055, 19.645], [4.12, 9.101, 22.002], [9.367, 1.351, 23.762], [4.291, 2.664, 14.822], [2.368, 7.981, 22.297], [4.025, 0.612, 19.634], [0.618, 0.066, 23.39], [2.85, 4.142, 17.302], [4.047, 6.713, 19.607], [0.56, 2.734, 17.985], [5.866, 9.409, 23.828], [1.639, 9.648, 17.1], [9.367, 4.161, 23.821], [2.536, 2.532, 20.144], [3.749, 3.702, 18.912], [5.929, 10.49, 20.085], [0.688, 6.022, 19.78], [5.868, 1.349, 23.761], [7.617, 3.849, 22.004], [5.864, 6.6, 23.769], [6.582, 1.503, 16.047], [4.762, 7.391, 15.574], [0.5, 10.027, 12.188], [7.976, 10.253, 16.077], [6.957, 8.867, 13.2], [9.25, 1.544, 15.729], [9.938, 0.123, 19.226], [2.247, 2.341, 13.645], [5.409, 10.306, 12.388], [9.854, 5.144, 13.703], [4.498, 9.912, 18.056], [2.385, 0.795, 15.181], [1.472, 3.446, 11.484], [10.042, 6.678, 15.338], [6.224, 4.255, 15.973], [6.023, 2.009, 12.763], [4.592, 0.663, 16.154], [6.289, 5.691, 11.382], [0.758, 5.983, 17.786], [5.377, 5.012, 19.336]]}, "structure_after_r2SCAN": {"cell_angstrom": [10.5, 10.5, 29.0], "elements": "Si Si O O O Si O Si Si O O Si O O Si O O O O O O Si O O Si Si Si Si O O O Si O O O O Si O Si O O O O O Si O O O Si O O Si O Si O O Si O O O Si O Si O O O O O Si O Si O Hf O Hf O O O O O O O O O Hf Hf Hf Hf O O O O O O O Hf Hf Hf O O O O O Hf Hf O O O O Hf O Hf O O O Hf O Hf Hf O Hf O O Hf O O O O Hf Hf Hf O Hf O O O O O Hf O Hf O O O O Ho Ho Ho Ho O O Ho O Ho O O O O O Ho Ho O O O", "tags": "11010011101110000100101101000010011000100000001101111100010111110011101111111111112121212122211211222122222122221212212212121221212111212111122211111111111111111111", "positions_angstrom": [[7.887, 5.872, 11.462], [5.702, 7.53, 9.467], [6.332, 1.3, 5.172], [3.607, 4.992, 11.987], [5.314, 8.679, 8.379], [4.929, 1.329, 6.026], [3.949, 1.669, 12.032], [8.219, 3.225, 10.433], [9.122, 1.46, 13.882], [9.841, 3.925, 6.899], [6.901, 2.52, 10.95], [10.035, 8.024, 15.095], [8.931, 9.125, 11.536], [1.359, 10.039, 5.419], [8.41, 9.022, 7.366], [3.289, 8.158, 5.599], [5.456, 6.79, 6.395], [8.154, 6.478, 12.916], [3.045, 9.826, 7.612], [9.927, 9.384, 6.937], [4.416, 6.69, 9.967], [8.284, 3.799, 7.361], [0.064, 1.133, 13.212], [9.471, 2.238, 10.723], [10.483, 0.13, 6.064], [2.044, 9.477, 15.311], [7.74, 1.018, 5.946], [6.879, 6.454, 7.09], [4.402, 2.863, 6.106], [0.426, 1.409, 6.934], [1.07, 0.793, 10.554], [3.821, 6.833, 6.378], [3.861, 0.31, 5.335], [5.591, 4.124, 13.326], [3.893, 5.205, 14.991], [8.003, 7.577, 6.761], [0.567, 2.962, 7.325], [3.082, 6.84, 7.856], [0.566, 2.282, 10.394], [7.867, 2.301, 6.933], [8.279, 9.181, 8.958], [9.19, 0.723, 5.193], [6.716, 6.516, 8.709], [3.444, 5.372, 5.752], [4.472, 10.071, 8.385], [1.948, 3.514, 6.751], [0.822, 8.81, 14.41], [4.209, 10.39, 9.962], [2.856, 9.693, 5.981], [7.897, 0.492, 13.403], [8.712, 4.472, 11.425], [3.403, 5.8, 9.032], [6.577, 8.233, 10.685], [4.84, 3.945, 14.84], [8.104, 3.951, 8.953], [0.556, 2.949, 8.943], [3.469, 4.04, 6.701], [2.663, 9.901, 12.205], [7.447, 10.14, 6.728], [5.319, 6.869, 13.203], [5.138, 5.451, 12.422], [8.786, 8.681, 14.368], [2.04, 4.896, 11.47], [0.971, 5.655, 12.361], [3.98, 4.497, 8.206], [5.157, 0.792, 7.559], [2.13, 5.406, 9.923], [9.81, 8.285, 16.723], [4.001, 0.084, 11.597], [7.414, 4.981, 6.665], [8.231, 8.37, 10.336], [8.644, 6.803, 10.337], [7.31, 3.936, 19.414], [9.075, 4.897, 19.113], [7.531, 0.799, 19.358], [3.467, 8.83, 15.01], [4.583, 7.007, 17.582], [8.468, 2.99, 13.857], [7.382, 6.995, 17.503], [10.016, 7.261, 19.2], [7.59, 2.538, 18.009], [9.204, 2.11, 19.968], [2.336, 8.986, 23.528], [5.638, 7.419, 19.925], [2.334, 2.301, 22.002], [0.891, 3.825, 16.494], [5.833, 7.55, 22.008], [9.165, 6.262, 17.269], [4.084, 6.147, 21.522], [6.122, 2.278, 19.96], [9.335, 8.982, 23.532], [7.583, 8.669, 21.715], [2.333, 0.925, 23.474], [9.172, 4.36, 16.353], [4.302, 1.548, 17.889], [4.086, -0.364, 23.099], [0.743, 8.768, 18.5], [7.751, 2.882, 15.987], [2.334, 6.176, 23.477], [0.584, 8.669, 21.712], [0.587, 6.148, 21.521], [0.943, 3.57, 14.543], [0.584, 3.419, 21.709], [5.834, 2.302, 22.002], [7.585, -0.365, 23.1], [2.332, 3.734, 23.529], [7.582, 6.149, 21.521], [2.566, 4.804, 19.534], [4.083, 0.898, 21.518], [7.584, 4.885, 23.101], [0.586, 0.897, 21.516], [9.334, 2.301, 22.002], [7.466, 9.933, 17.899], [5.835, 3.73, 23.531], [6.13, 8.957, 15.272], [4.084, 4.885, 23.103], [7.585, 0.897, 21.518], [6.082, 8.44, 18.256], [0.585, 4.885, 23.1], [9.334, 6.172, 23.475], [0.565, 1.273, 19.349], [4.084, 3.42, 21.714], [2.163, 7.336, 19.701], [9.334, 7.551, 22.006], [2.007, -0.347, 19.353], [4.087, 8.672, 21.711], [9.334, 0.921, 23.471], [4.202, 2.448, 14.689], [2.335, 7.552, 22.005], [3.989, 0.226, 19.327], [0.585, -0.364, 23.098], [2.817, 3.769, 17.03], [4.037, 6.32, 19.314], [0.526, 2.373, 17.755], [5.834, 8.979, 23.536], [1.691, 9.179, 16.85], [9.335, 3.732, 23.529], [2.52, 2.112, 19.854], [3.715, 3.318, 18.629], [5.893, 10.09, 19.798], [0.668, 5.593, 19.504], [5.835, 0.92, 23.469], [7.585, 3.42, 21.712], [5.831, 6.171, 23.477], [6.525, 1.277, 15.623], [4.685, 7.169, 15.34], [0.51, 9.883, 12.003], [7.937, 10.055, 15.829], [6.94, 8.649, 13.075], [9.232, 1.326, 15.535], [9.916, -0.291, 18.943], [2.255, 2.053, 13.482], [5.403, 10.18, 12.396], [9.841, 4.899, 13.529], [4.46, 9.559, 17.75], [2.323, 0.556, 15.084], [1.478, 3.286, 11.428], [10.032, 6.42, 15.131], [6.124, 4.012, 15.85], [6.112, 1.844, 12.758], [4.568, 0.355, 15.88], [6.307, 5.487, 11.253], [0.745, 5.613, 17.523], [5.35, 4.625, 19.058]]}, "notes_on_the_results": {"known_limit": "Where our DFT code holds a lanthanide's 4f shell in the core, it uses pslibrary's PAW files with an added f projector. That projector was set by agreement with VASP, so a repeat in VASP isn't wholly independent. "}, "run_times": ["melt and quench of 2 cells with the learned potential PET-MAD, 64 runs (164 atoms): 2,412 to 5,199 s each on 4 vCPUs (AMD EPYC, Intel Xeon).", "r²SCAN relaxation in our DFT code, 128 runs (164 atoms): 117 to 1,041 s each on 16 vCPUs (AMD EPYC, Intel Xeon).", "HSE06 single point in our DFT code, 4 runs (164 atoms): 493 to 879 s each on 16 vCPUs (AMD EPYC, Intel Xeon)."]}